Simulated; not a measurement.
{"formula": "AgZn2BO4", "space_group": "I-42m", "property": "lattice thermal conductivity", "of": {"temperature_K": 300}, "method": {"name": "the phonons' Boltzmann equation with three-phonon, four-phonon and isotope scattering, and wave-like tunnelling between branches, on forces from r²SCAN", "program": "The DFT code, phono3py 4.13 and FourPhonon 1.3, with our own scripts for the force constants", "known_error": "In our test of r²SCAN near 300 K on 44 crystals that are bonded in three dimensions, it lay typically 13% above single crystals' measured values and 50% above polycrystals', and one in ten was off by a factor of 2."}, "notes": ["The crystal is taken as perfectly ordered, and any mixing of its elements on one kind of site, as in a solid solution, would usually lower the conductivity, and greatly if their masses differ widely.", "The conductivity is a mean over directions, for the perfect lattice as it is at 0 K, whether or not that survives to this temperature.", "The force constants were fitted to the forces in 140 randomly displaced supercells, with Born charges found by perturbation theory with r²SCAN.", "The strongest bonds set the cubic forces' share, which says little of a loosely held atom.", "The carriers' medians are weighted by the heat that each mode carries, and that of the free path needn't be the product of the other two. These medians follow whichever modes still carry the heat, so more scattering can raise them.", "Branches are counted from the lowest at each wavevector.", "The phonons' mesh has 1,134 wavevectors, and a listed mode's share of the heat is that of all its equivalent wavevectors together. The modes nearest Γ also stand for the longer waves that the mesh misses, so their shares, and those of the lowest frequencies, depend on the mesh.", "Tunnelling between branches is in the conductivity, and is left out of the shares of the heat and of the medians.", "The grains' walls are taken to scatter every phonon. The values by axis within one grain have the bulk crystal's tunnelling.", "Wavevectors q are in the reciprocal axes of the conventional cell.", "The remaining notes are on the crystal's structure and ground state.", "r²SCAN puts Cu's and Ag's filled d levels too high, so such a compound's gap is typically 0.8 to 1.5 eV too narrow, and can close."], "structure": {"cell": {"a": 4.756, "c": 7.341}, "sites": [["Ag", "2a", 0, 0, 0], ["Zn", "4d", 0, 0.5, 0.25], ["B", "2b", 0, 0, 0.5], ["O", "8i", 0.1784, 0.1784, 0.3807]], "relaxed_in": "r²SCAN", "starting_structure": "a calculated one from the Alexandria database"}, "values": {"conductivity_W_per_m_K": 6.6, "conductivity_by_axis_W_per_m_K": {"a": 7.3, "b": 7.3, "c": 5.3}, "isotopically_pure_conductivity_W_per_m_K": 6.8, "conductivity_in_100_nm_grains_W_per_m_K": 4.4, "conductivity_by_axis_within_one_100_nm_grain_W_per_m_K": {"a": 4.9, "b": 4.9, "c": 3.3}, "frequency_below_which_heat_is_carried_in_100_nm_grains_cm-1": {"50%": 79, "90%": 204}, "percent_of_heat_by_the_lowest_three_branches_in_100_nm_grains": 56, "lattice_thermal_diffusivity_mm2_per_s": 2.3, "isochoric_heat_capacity_MJ_per_m3_K": 2.87, "heat_carriers": {"median_free_path_nm": 41, "median_speed_km_per_s": 2.4, "median_lifetime_ps": 16, "percent_of_heat_capacity_that_carries_half_the_heat": 0.98}, "frequency_below_which_heat_is_carried_cm-1": {"50%": 57, "90%": 169}, "percent_of_heat_by_frequency_cm-1": {"0 to 25": 13, "25 to 50": 32, "50 to 75": 19, "75 to 100": 9, "100 to 125": 8, "125 to 150": 6, "150 to 175": 5, "175 to 200": 2, "200 to 225": 2, "225 to 250": 1, "over 250": 5}, "percent_of_heat_by_branch": {"1": 24, "2": 25, "3": 20, "4": 4, "5": 6, "6": 4, "7 to 24": 15}, "modes_that_carry_the_most_heat": [{"branch": 3, "at": "q = (1/9, 0, 0)", "equivalent_wavevectors": 4, "frequency_cm-1": 48, "speed_km_per_s": 5.8, "lifetime_ps": 33, "percent_of_heat": 6.1}, {"branch": 2, "at": "q = (1/9, 0, 0)", "equivalent_wavevectors": 4, "frequency_cm-1": 23, "speed_km_per_s": 2.9, "lifetime_ps": 92, "percent_of_heat": 4.1}, {"branch": 3, "at": "q = (1/9, 0, 1/7)", "equivalent_wavevectors": 8, "frequency_cm-1": 58, "speed_km_per_s": 4.7, "lifetime_ps": 20, "percent_of_heat": 3.9}, {"branch": 3, "at": "q = (0, 0, 1/7)", "equivalent_wavevectors": 2, "frequency_cm-1": 33, "speed_km_per_s": 4.9, "lifetime_ps": 66, "percent_of_heat": 3.4}, {"branch": 1, "at": "q = (1/9, 0, 0)", "equivalent_wavevectors": 4, "frequency_cm-1": 21, "speed_km_per_s": 2.7, "lifetime_ps": 80, "percent_of_heat": 3.2}, {"branch": 1, "at": "q = (1/9, 0, 1/7)", "equivalent_wavevectors": 8, "frequency_cm-1": 23, "speed_km_per_s": 2.3, "lifetime_ps": 59, "percent_of_heat": 2.7}, {"branch": 2, "at": "q = (1/9, 0, 1/7)", "equivalent_wavevectors": 8, "frequency_cm-1": 33, "speed_km_per_s": 3.0, "lifetime_ps": 29, "percent_of_heat": 2.3}, {"branch": 1, "at": "q = (1/9, 1/9, 1/7)", "equivalent_wavevectors": 8, "frequency_cm-1": 31, "speed_km_per_s": 2.8, "lifetime_ps": 38, "percent_of_heat": 2.3}], "heat_capacity_weighted_anharmonic_linewidth_percent_of_frequency": 2.0, "cubic_forces_at_classical_thermal_displacements_percent_of_harmonic": 17, "four_phonon_percent_of_heat_carrying_phonons_scattering": 13, "tunnelling_percent_of_conductivity": 3}, "ground_state": {"method": "r²SCAN", "program": "dft", "energy_above_hull_meV_per_atom": 45, "magnetic_order": "none"}, "notes_on_the_results": {"notes": ["The conductivity would be 16% higher without four-phonon scattering, and 1% lower in the relaxation-time approximation.", "Our own correction for the longest sound waves, which phono3py's mesh samples poorly, gives 14% of the conductivity.", "Tunnelling isn't calculated again for the mean values without four-phonon scattering, with one isotope of each element and in grains, but is held at 0.21 W/(m K).", "By the fitted force constants, the lowest optical mode at Γ is 84 cm⁻¹, moving the atoms mostly perpendicular to c, with 52% of its kinetic energy on Ag, 33% on Zn and 14% on O; and the lowest mode of the waves that double the cell, at q = (1/2, 1/2, 0), is 62 cm⁻¹, moving the atoms mostly perpendicular to c, with 79% of its kinetic energy on Ag and 12% on Zn.", "A separate calculation of its harmonic spectrum, by frozen waves, found no imaginary mode at its own wavevectors."]}, "run_times": {"this_property": ["Drawing of randomly displaced supercells: 1 s on 4 vCPUs (Intel Xeon).", "r²SCAN single point, 136 runs: from 12 s (24 atoms, 24 k-points) to 32 s (40 atoms, 16 k-points) on 4 vCPUs (AMD EPYC), summing to 47 min.", "r²SCAN single point, 8 runs: from 9 s (32 atoms, 32 k-points) to 18 s (40 atoms, 50 k-points) on 16 vCPUs (AMD EPYC), summing to 99 s.", "r²SCAN DFPT permittivity and Born charges with their ground state (8 atoms, 200 k-points, further k-points of its own for the field's response): 24 s on 4 vCPUs (AMD EPYC).", "phono3py and FourPhonon, phonon Boltzmann transport with three-phonon scattering and randomly sampled four-phonon processes, after a fit of force constants to given forces (8 atoms, 1,134 three-phonon q-points): 2.5 min on 16 vCPUs (Intel Xeon).", "Together these used 4.3 vCPU-hours."]}}